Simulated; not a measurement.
{"formula": "Ni3Ir", "space_group": "P6_3/mmc", "property": "relaxed structure and formation energy", "method": {"name": "r²SCAN", "program": "dft", "known_error": "On magnetic metals in our tests, it missed measured formation enthalpies by 0.08 eV per atom and volumes by 2% on average. Its competing phases and elements may have used any of our builds. Put on one zero, their energies agreed within 0.13 meV per atom in nine of ten, but about one magnetic run in fifty ended in another state."}, "notes": ["A learned potential took the relaxation's first steps, and DFT finished it. No distortion of lower symmetry was looked for, except any that an order of spins or orbitals brings, so the crystal may be unstable against one.", "The values with spin–orbit coupling rest on a further run, with no atom moved and the spins started along c. All the others leave it out.", "The hull is built from a list of measured and predicted phases of these elements, in the same method. Most of those were relaxed by a learned potential and then loosely by DFT, which in a few left the potential's cell as it was.", "In our tests the cohesive energies of 22 transition metals missed by 0.4 eV per atom on average, and a compound carries its elements' errors in proportion.", "The states at the Fermi level are averaged over about 0.1 eV.", "The formation energy is relative to ferromagnetic fcc Ni and fcc Ir.", "The magnetic orders were compared without spin–orbit coupling, which is strong on Ir, and can change which is lowest.", "r²SCAN can give a metal moments that are too large, or that the real one lacks, and can choose the wrong order."], "values": {"formation_energy_eV_per_atom": 0.044, "energy_above_hull_meV_per_atom": 54, "cohesive_energy_eV_per_atom": 5.23, "band_gap_eV": 0.0, "states_at_fermi_level_per_eV_per_atom": 1.33, "unenhanced_sommerfeld_coefficient_mJ_per_K2_per_mol_of_atoms": 3.13, "density_g_per_cm3": 13.13, "volume_Å3_per_atom": 11.64, "magnetic_order": "ferromagnetic", "kind_of_order_is_decided_in_this_method": true, "net_moment_μB_per_formula_unit": 3.5, "formation_energy_with_spin_orbit_eV_per_atom": 0.037, "band_gap_with_spin_orbit_eV": 0.0, "states_at_fermi_level_with_spin_orbit_per_eV_per_atom": 1.33, "dimensions_of_bonding": 3, "is_polar": false, "nearest_neighbours_Å": {"Ni–Ni": 2.52, "Ni–Ir": 2.55}, "neighbours": {"Ni": "8 Ni (2 at 2.52, 4 at 2.53 and 2 at 2.57 Å) and 4 Ir at 2.55 Å [anticuboctahedron]", "Ir": "12 Ni at 2.55 Å [anticuboctahedron]"}, "shortest_distances_of_other_pairs_Å": {"Ir–Ir": 3.6}, "lowest_mixture_of_other_formulas": [{"formula": "NiIr", "space_group": "I4_1/amd", "share_of_atoms": 0.5, "formation_energy_eV_per_atom": -0.021, "structure_is_from": "Alexandria"}, {"formula": "Ni", "share_of_atoms": 0.5}], "energy_above_that_mixture_meV_per_atom": 54}, "structure": {"cell": {"a": 5.092, "c": 4.147}, "sites": [["Ni", "6h", 0.8351, 0.6702, 0.25], ["Ir", "2c", "1/3", "2/3", 0.25]], "relaxed_in": "r²SCAN", "before_relaxation": {"source": "a calculated one from the Alexandria database", "space_group": "P6_3/mmc", "cell": {"a": 5.135, "c": 4.184}, "sites": [["Ni", "6h", 0.8342, 0.6684, 0.25], ["Ir", "2c", "1/3", "2/3", 0.25]]}}, "notes_on_the_results": {"notes": ["Another structure of this formula, one from Alexandria in space group Pnma, lies 39 meV per atom below the crystal. That structure has a formation energy of 0.004 eV per atom and 11.7 Å³ per atom, and is listed with 16 atoms in its primitive cell. On its own mesh of k-points, that structure's gap is zero in r²SCAN.", "The relaxed crystal is itself among the listed phases, one built by analogy with a form of Ni₃Rh."]}, "run_times": {"relaxation_and_ground_state": ["The learned potential PET-OMat, first guess at the structure, which DFT may not use (8 atoms): 9 s on 4 vCPUs (AMD EPYC).", "r²SCAN single point, 11 runs (8 atoms): from 4 s (441 k-points, light settings) to 26 s (441 k-points, spin-polarised, light settings) on 4 vCPUs, summing to 2.2 min.", "r²SCAN single point, 5 runs (16 atoms, spin-polarised): from 8 s (245 k-points, light settings) to 51 s (240 k-points, light settings) on 16 vCPUs, summing to 96 s.", "r²SCAN relaxation, 3 runs (spin-polarised): from 13 s (8 atoms, 576 k-points, 5 steps) to 22 s (16 atoms, 210 k-points, 6 steps) on 16 vCPUs (Intel Xeon), summing to 53 s.", "r²SCAN single point (8 atoms, 441 k-points, spin-polarised, light settings): 51 s on 4 vCPUs (AMD EPYC).", "r²SCAN single point with band energies (8 atoms, 1,200 k-points, bands at 209 k-points, spin-polarised): 14 s on 16 vCPUs (Intel Xeon).", "r²SCAN single point with density of states (8 atoms, 252 k-points, 2,016-point k-mesh for the density of states, spin-polarised): 31 s on 4 vCPUs (Intel Xeon).", "r²SCAN+SOC single point with density of states (8 atoms, 252 k-points, 2,016-point k-mesh for the density of states): 23 s on 16 vCPUs (Intel Xeon).", "Together these used 65 vCPU-minutes."]}}